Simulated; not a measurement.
{"material": "amorphous P₀.₈Dy₀.₂O₁.₆₇N₀.₄₂ on GaN", "family": "amorphous insulators on GaN and silicon carbide", "design": {"channel": "GaN", "host": "P", "guest": "Dy", "share": 0.2, "nitrogen": 0.2}, "what": "one periodic stack of amorphous P₀.₈Dy₀.₂O₁.₆₇N₀.₄₂ and GaN(0001), with two interfaces", "formula": "Dy8Ga120H18N138O74P32", "method": "Quenched from the melt with the learned potential PET-MAD, and partly relaxed in r²SCAN (our DFT code) with the channel's inner planes held. The barriers use this stack's line-up, HSE06 edges for the channel, and dielectric-dependent PBE0 edges for the vibrating glass. The channel is two mirrored halves, whose backs are capped with hydrogen and face each other across a gap.", "check_against_measurements": {"summary": "Barriers for holes were compared with 18 photoemission values from three groups, mostly of simple oxides on GaN. A change of insulator within one group's values was 0.63 eV off, against 1.03 eV for predicting no change, but among the metal oxides alone it was hardly better than predicting no change. Barriers for electrons failed the same check (1.6 eV off, no better than no change), and oxynitrides, the interface's own dipole and the other properties are unchecked.", "properties": {"barrier for holes": {"bar": "missed, with an error in a change of 0.63 eV, where 0.5 was allowed and predicting no change gives 1.03", "least_change_taken_as_resolved": "0.65 eV"}}, "failed": {"barrier for electrons": "an error in a change of 1.63 eV, against a bar of 0.50 and 1.60 for predicting no change"}}, "known_limit": "Against 12 measured cases on GaN and SiC, ten of this method's conduction edges were within about 0.8 eV, as often high as low. MgO's was about 3 eV too low, and that of an oxide of Al and Ti 1.5 eV too high. So a change in the barrier for electrons between insulators was no better than predicting none. Where our DFT code holds a lanthanide's 4f shell in the core, it uses pslibrary's PAW files with an added f projector. That projector was set by agreement with VASP, so a repeat in VASP isn't wholly independent.", "caveats": ["The learned potential treated Dy as Y. DFT has Dy with its 4f shell in the core, so the edges leave out any 4f levels.", "By our own rule, a cell is partly crystallised if its cations' strongest Bragg peak is over half a perfect crystal's. Glassy ones have 0.15 to 0.4 of it, and some lie between.", "The hybrid's gaps of these glasses can miss those of real films by about 2 eV either way. Silica's is 9.9 eV against a measured 8.9 (Afanas'ev and Stesmans, 2000), and MgO's barriers on GaN are 2.3 eV for holes and 0.1 for electrons, against a measured 1.2 and 2.8 (Supardan and colleagues, 2019)."], "quench_ps": 13.8, "partly_crystallised": false, "strongest_bragg_peak_of_the_cations": 0.211, "barriers_ev": {"electrons": 3.833, "holes": 1.07}, "r2scan_gap_at_one_k_point_ev": 0.808, "largest_force_left_ev_angstrom": 0.161, "structure_from_learned_potential": {"lattice_angstrom": [[9.567, 5.524, 0.0], [-9.567, 5.524, 0.0], [0.0, 0.0, 50.202]], "sites_fractional": [["Ga", 0.9958, 0.498, 0.5583], ["Ga", 0.1664, 0.829, 0.5582], ["Ga", 0.0058, 0.0068, 0.5591], ["Ga", 0.176, 0.3358, 0.5582], ["Ga", 0.3281, 0.6642, 0.5587], ["Ga", 0.3325, 0.1633, 0.5562], ["Ga", 0.5084, 0.5, 0.5595], ["Ga", 0.6635, 0.8311, 0.5567], ["Ga", 0.501, 0.9997, 0.5605], ["Ga", 0.6715, 0.3355, 0.5578], ["Ga", 0.8351, 0.6797, 0.5585], ["Ga", 0.8325, 0.1624, 0.5578], ["N", 0.1632, 0.6624, 0.5448], ["N", 0.3343, 0.9958, 0.5466], ["N", 0.1694, 0.169, 0.544], ["N", 0.3423, 0.505, 0.5469], ["N", 0.4952, 0.8321, 0.5468], ["N", 0.5018, 0.3308, 0.5463], ["N", 0.6657, 0.6659, 0.5447], ["N", 0.8343, 0.9966, 0.5456], ["N", 0.6663, 0.1639, 0.5461], ["N", 0.834, 0.5087, 0.5463], ["N", 0.0071, 0.8407, 0.5462], ["N", 0.0028, 0.3324, 0.5474], ["Ga", 0.1662, 0.6662, 0.5066], ["Ga", 0.3337, 0.9988, 0.5072], ["Ga", 0.1663, 0.1666, 0.5062], ["Ga", 0.3352, 0.5011, 0.5074], ["Ga", 0.4989, 0.8333, 0.5074], ["Ga", 0.5004, 0.3335, 0.507], ["Ga", 0.6665, 0.6661, 0.5065], ["Ga", 0.8341, 0.9994, 0.5069], ["Ga", 0.666, 0.1654, 0.5071], ["Ga", 0.8337, 0.5019, 0.5072], ["Ga", 0.0012, 0.8347, 0.5072], ["Ga", 0.0007, 0.3333, 0.5074], ["N", 0.0, 0.5, 0.4944], ["N", 0.1667, 0.8333, 0.4944], ["N", 0.0, 0.0, 0.4944], ["N", 0.1667, 0.3333, 0.4944], ["N", 0.3333, 0.6667, 0.4944], ["N", 0.3333, 0.1667, 0.4944], ["N", 0.5, 0.5, 0.4944], ["N", 0.6667, 0.8333, 0.4944], ["N", 0.5, 0.0, 0.4944], ["N", 0.6667, 0.3333, 0.4944], ["N", 0.8333, 0.6667, 0.4944], ["N", 0.8333, 0.1667, 0.4944], ["Ga", 0.0, 0.5, 0.4554], ["Ga", 0.1667, 0.8333, 0.4554], ["Ga", 0.0, 0.0, 0.4554], ["Ga", 0.1667, 0.3333, 0.4554], ["Ga", 0.3333, 0.6667, 0.4554], ["Ga", 0.3333, 0.1667, 0.4554], ["Ga", 0.5, 0.5, 0.4554], ["Ga", 0.6667, 0.8333, 0.4554], ["Ga", 0.5, 0.0, 0.4554], ["Ga", 0.6667, 0.3333, 0.4554], ["Ga", 0.8333, 0.6667, 0.4554], ["Ga", 0.8333, 0.1667, 0.4554], ["N", 0.1667, 0.6667, 0.4427], ["N", 0.3333, 1.0, 0.4427], ["N", 0.1667, 0.1667, 0.4427], ["N", 0.3333, 0.5, 0.4427], ["N", 0.5, 0.8333, 0.4427], ["N", 0.5, 0.3333, 0.4427], ["N", 0.6667, 0.6667, 0.4427], ["N", 0.8333, 1.0, 0.4427], ["N", 0.6667, 0.1667, 0.4427], ["N", 0.8333, 0.5, 0.4427], ["N", 0.0, 0.8333, 0.4427], ["N", 1.0, 0.3333, 0.4427], ["Ga", 0.1667, 0.6667, 0.4037], ["Ga", 0.3333, 1.0, 0.4037], ["Ga", 0.1667, 0.1667, 0.4037], ["Ga", 0.3333, 0.5, 0.4037], ["Ga", 0.5, 0.8333, 0.4037], ["Ga", 0.5, 0.3333, 0.4037], ["Ga", 0.6667, 0.6667, 0.4037], ["Ga", 0.8333, 1.0, 0.4037], ["Ga", 0.6667, 0.1667, 0.4037], ["Ga", 0.8333, 0.5, 0.4037], ["Ga", 0.0, 0.8333, 0.4037], ["Ga", 1.0, 0.3333, 0.4037], ["N", 0.0, 0.5, 0.3909], ["N", 0.1667, 0.8333, 0.3909], ["N", 0.0, 0.0, 0.3909], ["N", 0.1667, 0.3333, 0.3909], ["N", 0.3333, 0.6667, 0.3909], ["N", 0.3333, 0.1667, 0.3909], ["N", 0.5, 0.5, 0.3909], ["N", 0.6667, 0.8333, 0.3909], ["N", 0.5, 0.0, 0.3909], ["N", 0.6667, 0.3333, 0.3909], ["N", 0.8333, 0.6667, 0.3909], ["N", 0.8333, 0.1667, 0.3909], ["Ga", 0.0, 0.5, 0.352], ["Ga", 0.1667, 0.8333, 0.352], ["Ga", 0.0, 0.0, 0.352], ["Ga", 0.1667, 0.3333, 0.352], ["Ga", 0.3333, 0.6667, 0.352], ["Ga", 0.3333, 0.1667, 0.352], ["Ga", 0.5, 0.5, 0.352], ["Ga", 0.6667, 0.8333, 0.352], ["Ga", 0.5, 0.0, 0.352], ["Ga", 0.6667, 0.3333, 0.352], ["Ga", 0.8333, 0.6667, 0.352], ["Ga", 0.8333, 0.1667, 0.352], ["N", 0.1667, 0.6667, 0.3392], ["N", 0.3333, 1.0, 0.3392], ["N", 0.1667, 0.1667, 0.3392], ["N", 0.3333, 0.5, 0.3392], ["N", 0.5, 0.8333, 0.3392], ["N", 0.5, 0.3333, 0.3392], ["N", 0.6667, 0.6667, 0.3392], ["N", 0.8333, 1.0, 0.3392], ["N", 0.6667, 0.1667, 0.3392], ["N", 0.8333, 0.5, 0.3392], ["N", 0.0, 0.8333, 0.3392], ["N", 1.0, 0.3333, 0.3392], ["H", 0.3333, 1.0, 0.3189], ["H", 0.1667, 0.1667, 0.3189], ["H", 0.3333, 0.5, 0.3189], ["H", 0.5, 0.8333, 0.3189], ["H", 0.6667, 0.6667, 0.3189], ["H", 0.6667, 0.1667, 0.3189], ["H", 0.8333, 0.5, 0.3189], ["H", 0.0, 0.8333, 0.3189], ["H", 1.0, 0.3333, 0.3189], ["Ga", 0.0018, 0.5076, 0.0021], ["Ga", 0.1685, 0.834, 0.0012], ["Ga", 0.0023, 1.0, 0.9994], ["Ga", 0.171, 0.3402, 0.9987], ["Ga", 0.3308, 0.6734, 0.9966], ["Ga", 0.3333, 0.1622, 0.9993], ["Ga", 0.4999, 0.4971, 0.0028], ["Ga", 0.6598, 0.8251, 0.0017], ["Ga", 0.5105, 0.0018, 0.0001], ["Ga", 0.675, 0.3406, 0.9965], ["Ga", 0.832, 0.6682, 0.0008], ["Ga", 0.8361, 0.1725, 0.0016], ["N", 0.1691, 0.6702, 0.0143], ["N", 0.3403, 0.9997, 0.0122], ["N", 0.1679, 0.1698, 0.0115], ["N", 0.3348, 0.5065, 0.0117], ["N", 0.4982, 0.8326, 0.013], ["N", 0.5005, 0.327, 0.0118], ["N", 0.6669, 0.665, 0.0151], ["N", 0.8329, 0.9987, 0.0108], ["N", 0.6694, 0.1719, 0.0127], ["N", 0.8341, 0.5046, 0.0134], ["N", 0.0004, 0.8353, 0.0129], ["N", 0.0038, 0.3382, 0.0123], ["Ga", 0.168, 0.6675, 0.0522], ["Ga", 0.3347, 1.0, 0.0515], ["Ga", 0.1673, 0.1676, 0.0511], ["Ga", 0.3333, 0.5019, 0.0511], ["Ga", 0.4985, 0.8324, 0.0516], ["Ga", 0.5007, 0.3316, 0.0512], ["Ga", 0.6672, 0.6665, 0.0529], ["Ga", 0.8334, 0.9993, 0.0513], ["Ga", 0.6664, 0.1679, 0.0515], ["Ga", 0.8326, 0.5002, 0.0518], ["Ga", 0.9998, 0.8331, 0.0518], ["Ga", 0.0013, 0.3344, 0.0517], ["N", 0.0, 0.5, 0.0645], ["N", 0.1667, 0.8333, 0.0645], ["N", 0.0, 0.0, 0.0645], ["N", 0.1667, 0.3333, 0.0645], ["N", 0.3333, 0.6667, 0.0645], ["N", 0.3333, 0.1667, 0.0645], ["N", 0.5, 0.5, 0.0645], ["N", 0.6667, 0.8333, 0.0645], ["N", 0.5, 0.0, 0.0645], ["N", 0.6667, 0.3333, 0.0645], ["N", 0.8333, 0.6667, 0.0645], ["N", 0.8333, 0.1667, 0.0645], ["Ga", 0.0, 0.5, 0.1035], ["Ga", 0.1667, 0.8333, 0.1035], ["Ga", 0.0, 0.0, 0.1035], ["Ga", 0.1667, 0.3333, 0.1035], ["Ga", 0.3333, 0.6667, 0.1035], ["Ga", 0.3333, 0.1667, 0.1035], ["Ga", 0.5, 0.5, 0.1035], ["Ga", 0.6667, 0.8333, 0.1035], ["Ga", 0.5, 0.0, 0.1035], ["Ga", 0.6667, 0.3333, 0.1035], ["Ga", 0.8333, 0.6667, 0.1035], ["Ga", 0.8333, 0.1667, 0.1035], ["N", 0.1667, 0.6667, 0.1162], ["N", 0.3333, 1.0, 0.1162], ["N", 0.1667, 0.1667, 0.1162], ["N", 0.3333, 0.5, 0.1162], ["N", 0.5, 0.8333, 0.1162], ["N", 0.5, 0.3333, 0.1162], ["N", 0.6667, 0.6667, 0.1162], ["N", 0.8333, 1.0, 0.1162], ["N", 0.6667, 0.1667, 0.1162], ["N", 0.8333, 0.5, 0.1162], ["N", 0.0, 0.8333, 0.1162], ["N", 1.0, 0.3333, 0.1162], ["Ga", 0.1667, 0.6667, 0.1552], ["Ga", 0.3333, 1.0, 0.1552], ["Ga", 0.1667, 0.1667, 0.1552], ["Ga", 0.3333, 0.5, 0.1552], ["Ga", 0.5, 0.8333, 0.1552], ["Ga", 0.5, 0.3333, 0.1552], ["Ga", 0.6667, 0.6667, 0.1552], ["Ga", 0.8333, 1.0, 0.1552], ["Ga", 0.6667, 0.1667, 0.1552], ["Ga", 0.8333, 0.5, 0.1552], ["Ga", 0.0, 0.8333, 0.1552], ["Ga", 1.0, 0.3333, 0.1552], ["N", 0.0, 0.5, 0.168], ["N", 0.1667, 0.8333, 0.168], ["N", 0.0, 0.0, 0.168], ["N", 0.1667, 0.3333, 0.168], ["N", 0.3333, 0.6667, 0.168], ["N", 0.3333, 0.1667, 0.168], ["N", 0.5, 0.5, 0.168], ["N", 0.6667, 0.8333, 0.168], ["N", 0.5, 0.0, 0.168], ["N", 0.6667, 0.3333, 0.168], ["N", 0.8333, 0.6667, 0.168], ["N", 0.8333, 0.1667, 0.168], ["Ga", 0.0, 0.5, 0.2069], ["Ga", 0.1667, 0.8333, 0.2069], ["Ga", 0.0, 0.0, 0.2069], ["Ga", 0.1667, 0.3333, 0.2069], ["Ga", 0.3333, 0.6667, 0.2069], ["Ga", 0.3333, 0.1667, 0.2069], ["Ga", 0.5, 0.5, 0.2069], ["Ga", 0.6667, 0.8333, 0.2069], ["Ga", 0.5, 0.0, 0.2069], ["Ga", 0.6667, 0.3333, 0.2069], ["Ga", 0.8333, 0.6667, 0.2069], ["Ga", 0.8333, 0.1667, 0.2069], ["N", 0.1667, 0.6667, 0.2197], ["N", 0.3333, 1.0, 0.2197], ["N", 0.1667, 0.1667, 0.2197], ["N", 0.3333, 0.5, 0.2197], ["N", 0.5, 0.8333, 0.2197], ["N", 0.5, 0.3333, 0.2197], ["N", 0.6667, 0.6667, 0.2197], ["N", 0.8333, 1.0, 0.2197], ["N", 0.6667, 0.1667, 0.2197], ["N", 0.8333, 0.5, 0.2197], ["N", 0.0, 0.8333, 0.2197], ["N", 1.0, 0.3333, 0.2197], ["H", 0.3333, 1.0, 0.24], ["H", 0.1667, 0.1667, 0.24], ["H", 0.3333, 0.5, 0.24], ["H", 0.5, 0.8333, 0.24], ["H", 0.6667, 0.6667, 0.24], ["H", 0.6667, 0.1667, 0.24], ["H", 0.8333, 0.5, 0.24], ["H", 0.0, 0.8333, 0.24], ["H", 1.0, 0.3333, 0.24], ["O", 0.632, 0.495, 0.778], ["P", 0.2672, 0.7342, 0.6588], ["P", 0.4846, 0.98, 0.6278], ["O", 0.9792, 0.2056, 0.6336], ["P", 0.1393, 0.6461, 0.6059], ["P", 0.7181, 0.0746, 0.9481], ["O", 0.3192, 0.0288, 0.7652], ["N", 0.2523, 0.5657, 0.7603], ["O", 0.4278, 0.2876, 0.7072], ["Dy", 0.4662, 0.7274, 0.9255], ["P", 0.6808, 0.4944, 0.8784], ["O", 0.3402, 0.6374, 0.6609], ["O", 0.5356, 0.4965, 0.9669], ["O", 0.6054, 0.974, 0.6402], ["N", 0.4435, 0.7495, 0.7947], ["N", 0.9706, 0.758, 0.7871], ["O", 0.7265, 0.2947, 0.7743], ["O", 0.7963, 0.5312, 0.6201], ["O", 0.2959, 0.1035, 0.9633], ["P", 0.1583, 0.6909, 0.9514], ["P", 0.1641, 0.9772, 0.9514], ["O", 0.5236, 0.9677, 0.8399], ["P", 0.0424, 0.4856, 0.6907], ["P", 0.7496, 0.7937, 0.6104], ["O", 0.2898, 0.5109, 0.9205], ["O", 0.2982, 0.1424, 0.5925], ["N", 0.6802, 0.6737, 0.6322], ["O", 0.3996, 0.0996, 0.8575], ["O", 0.6264, 0.2201, 0.8313], ["O", 0.3533, 0.6365, 0.7127], ["P", 0.8372, 0.4151, 0.6129], ["O", 0.9167, 0.7097, 0.7115], ["O", 0.7349, 0.4855, 0.7326], ["O", 0.9792, 0.9155, 0.7462], ["P", 0.5511, 0.085, 0.9066], ["O", 0.1079, 0.4521, 0.7168], ["P", 0.3229, 0.7125, 0.7764], ["O", 0.1828, 0.3648, 0.9623], ["O", 0.7324, 0.3666, 0.9627], ["O", 0.62, 0.6446, 0.9265], ["P", 0.9012, 0.5634, 0.7254], ["O", 0.6359, 0.7987, 0.5929], ["O", 0.2858, 0.3932, 0.729], ["O", 0.1454, 0.6417, 0.6833], ["Dy", 0.8786, 0.4294, 0.9319], ["O", 0.7017, 0.0588, 0.7828], ["O", 0.8401, 0.8824, 0.7032], ["P", 0.8748, 0.8127, 0.7245], ["O", 0.0271, 0.5604, 0.9663], ["O", 0.5637, 0.7606, 0.6866], ["N", 0.3407, 0.8639, 0.6782], ["O", 0.5358, 0.5223, 0.7328], ["O", 0.0342, 0.9926, 0.9616], ["O", 0.2026, 0.8657, 0.7232], ["O", 0.6933, 0.1623, 0.9247], ["P", 0.6443, 0.64, 0.9555], ["P", 0.779, 0.196, 0.7692], ["O", 0.731, 0.6565, 0.882], ["O", 0.107, 0.6533, 0.923], ["P", 0.6945, 0.7709, 0.8722], ["O", 0.2285, 0.2053, 0.6349], ["O", 0.6216, 0.1341, 0.8782], ["O", 0.8888, 0.0547, 0.8354], ["Dy", 0.7356, 0.9318, 0.6673], ["N", 0.9911, 0.5064, 0.5974], ["P", 0.3329, 0.9449, 0.7445], ["O", 0.8229, 0.1178, 0.5939], ["N", 0.766, 0.7184, 0.7493], ["O", 0.5221, 0.4037, 0.8808], ["Dy", 0.3279, 0.2001, 0.8891], ["O", 0.5922, 0.4952, 0.5925], ["O", 0.1435, 0.7778, 0.5948], ["O", 0.2544, 0.0369, 0.685], ["O", 0.4839, 0.9314, 0.9109], ["P", 0.8927, 0.8243, 0.7737], ["O", 0.4309, 0.0262, 0.7188], ["P", 0.2093, 0.199, 0.6052], ["N", 0.3038, 0.7074, 0.9605], ["P", 0.9157, 0.0875, 0.612], ["Dy", 0.9864, 0.059, 0.9172], ["O", 0.8514, 0.7789, 0.5907], ["P", 0.0216, 0.6481, 0.7805], ["P", 0.6458, 0.5241, 0.6218], ["O", 0.1532, 0.9875, 0.9213], ["O", 0.7603, 0.9815, 0.9337], ["P", 0.5333, 0.1006, 0.8499], ["N", 0.092, 0.1181, 0.8733], ["O", 0.7324, 0.3227, 0.5916], ["O", 0.2065, 0.2542, 0.9207], ["O", 0.4653, 0.1512, 0.9128], ["N", 0.0453, 0.0947, 0.5951], ["N", 0.8361, 0.9396, 0.6268], ["N", 0.8389, 0.9166, 0.8808], ["P", 0.6635, 0.5488, 0.7505], ["O", 0.5672, 0.7574, 0.8857], ["O", 0.135, 0.6459, 0.6375], ["P", 0.2468, 0.5152, 0.7323], ["O", 0.949, 0.5263, 0.7995], ["O", 0.7945, 0.6815, 0.9642], ["O", 0.2489, 0.3429, 0.5928], ["O", 0.831, 0.8925, 0.7892], ["O", 0.8196, 0.1508, 0.6726], ["O", 0.7626, 0.4631, 0.899], ["P", 0.1794, 0.3714, 0.9314], ["P", 0.9469, 0.0319, 0.8604], ["N", 0.9034, 0.476, 0.7012], ["N", 0.4235, 0.4869, 0.6848], ["O", 0.6051, 0.751, 0.9671], ["O", 0.8937, 0.2301, 0.7507], ["N", 0.0435, 0.3894, 0.6684], ["O", 0.5553, 0.4047, 0.6398], ["N", 0.149, 0.8317, 0.9625], ["O", 0.0266, 0.3232, 0.9227], ["O", 0.1855, 0.7222, 0.7862], ["O", 0.2566, 0.6259, 0.5943], ["O", 0.4552, 0.0894, 0.6396], ["O", 0.584, 0.9991, 0.9644], ["Dy", 0.727, 0.4165, 0.8113], ["O", 0.3718, 0.8323, 0.7516], ["P", 0.4184, 0.4143, 0.7123], ["P", 0.9095, 0.272, 0.6543], ["P", 0.3014, 0.9458, 0.698], ["O", 0.7289, 0.4916, 0.85], ["O", 0.6793, 0.7606, 0.8422], ["O", 0.4938, 0.9936, 0.5972], ["P", 0.4259, 0.631, 0.6855], ["Dy", 0.6416, 0.8945, 0.8148], ["O", 0.3534, 0.8257, 0.6319], ["Dy", 0.3957, 0.2244, 0.6606], ["N", 0.8256, 0.3254, 0.6374], ["N", 0.997, 0.6016, 0.7497], ["O", 0.8423, 0.1856, 0.9641]]}, "structure_after_r2scan": {"lattice_angstrom": [[9.567, 5.524, 0.0], [-9.567, 5.524, 0.0], [0.0, 0.0, 50.202]], "sites_fractional": [["Ga", 0.9947, 0.4981, 0.5587], ["Ga", 0.1656, 0.8288, 0.5586], ["Ga", 0.0044, 0.0066, 0.5597], ["Ga", 0.1749, 0.3356, 0.5586], ["Ga", 0.327, 0.6635, 0.5591], ["Ga", 0.3317, 0.1632, 0.5567], ["Ga", 0.5077, 0.4993, 0.5598], ["Ga", 0.6622, 0.8302, 0.5572], ["Ga", 0.5003, 0.9991, 0.5607], ["Ga", 0.6705, 0.3352, 0.5581], ["Ga", 0.8341, 0.6796, 0.5588], ["Ga", 0.8313, 0.1619, 0.5584], ["N", 0.1623, 0.6622, 0.545], ["N", 0.3336, 0.9959, 0.5468], ["N", 0.1685, 0.1688, 0.5443], ["N", 0.3412, 0.5042, 0.5471], ["N", 0.4943, 0.8314, 0.5469], ["N", 0.5011, 0.3302, 0.5463], ["N", 0.6649, 0.6655, 0.5449], ["N", 0.8334, 0.9962, 0.5458], ["N", 0.6658, 0.1635, 0.5462], ["N", 0.8332, 0.5085, 0.5464], ["N", 0.0062, 0.8406, 0.5464], ["N", 0.0017, 0.3321, 0.5476], ["Ga", 0.1661, 0.6662, 0.5068], ["Ga", 0.3336, 0.9989, 0.5075], ["Ga", 0.1662, 0.1666, 0.5065], ["Ga", 0.3352, 0.5011, 0.5076], ["Ga", 0.4987, 0.8333, 0.5076], ["Ga", 0.5003, 0.3333, 0.5072], ["Ga", 0.6664, 0.6661, 0.5067], ["Ga", 0.834, 0.9993, 0.5071], ["Ga", 0.6659, 0.1654, 0.5073], ["Ga", 0.8336, 0.502, 0.5073], ["Ga", 0.0011, 0.8348, 0.5074], ["Ga", 0.0005, 0.3332, 0.5077], ["N", 0.0, 0.5, 0.4944], ["N", 0.1667, 0.8333, 0.4944], ["N", 0.0, 0.0, 0.4944], ["N", 0.1667, 0.3333, 0.4944], ["N", 0.3333, 0.6667, 0.4944], ["N", 0.3333, 0.1667, 0.4944], ["N", 0.5, 0.5, 0.4944], ["N", 0.6667, 0.8333, 0.4944], ["N", 0.5, 0.0, 0.4944], ["N", 0.6667, 0.3333, 0.4944], ["N", 0.8333, 0.6667, 0.4944], ["N", 0.8333, 0.1667, 0.4944], ["Ga", 0.0, 0.5, 0.4554], ["Ga", 0.1667, 0.8333, 0.4554], ["Ga", 0.0, 0.0, 0.4554], ["Ga", 0.1667, 0.3333, 0.4554], ["Ga", 0.3333, 0.6667, 0.4554], ["Ga", 0.3333, 0.1667, 0.4554], ["Ga", 0.5, 0.5, 0.4554], ["Ga", 0.6667, 0.8333, 0.4554], ["Ga", 0.5, 0.0, 0.4554], ["Ga", 0.6667, 0.3333, 0.4554], ["Ga", 0.8333, 0.6667, 0.4554], ["Ga", 0.8333, 0.1667, 0.4554], ["N", 0.1667, 0.6667, 0.4427], ["N", 0.3333, 1.0, 0.4427], ["N", 0.1667, 0.1667, 0.4427], ["N", 0.3333, 0.5, 0.4427], ["N", 0.5, 0.8333, 0.4427], ["N", 0.5, 0.3333, 0.4427], ["N", 0.6667, 0.6667, 0.4427], ["N", 0.8333, 1.0, 0.4427], ["N", 0.6667, 0.1667, 0.4427], ["N", 0.8333, 0.5, 0.4427], ["N", 0.0, 0.8333, 0.4427], ["N", 1.0, 0.3333, 0.4427], ["Ga", 0.1667, 0.6667, 0.4037], ["Ga", 0.3333, 1.0, 0.4037], ["Ga", 0.1667, 0.1667, 0.4037], ["Ga", 0.3333, 0.5, 0.4037], ["Ga", 0.5, 0.8333, 0.4037], ["Ga", 0.5, 0.3333, 0.4037], ["Ga", 0.6667, 0.6667, 0.4037], ["Ga", 0.8333, 1.0, 0.4037], ["Ga", 0.6667, 0.1667, 0.4037], ["Ga", 0.8333, 0.5, 0.4037], ["Ga", 0.0, 0.8333, 0.4037], ["Ga", 1.0, 0.3333, 0.4037], ["N", 0.0, 0.5, 0.3909], ["N", 0.1667, 0.8333, 0.3909], ["N", 0.0, 0.0, 0.3909], ["N", 0.1667, 0.3333, 0.3909], ["N", 0.3333, 0.6667, 0.3909], ["N", 0.3333, 0.1667, 0.3909], ["N", 0.5, 0.5, 0.3909], ["N", 0.6667, 0.8333, 0.3909], ["N", 0.5, 0.0, 0.3909], ["N", 0.6667, 0.3333, 0.3909], ["N", 0.8333, 0.6667, 0.3909], ["N", 0.8333, 0.1667, 0.3909], ["Ga", 0.0, 0.5, 0.352], ["Ga", 0.1667, 0.8333, 0.352], ["Ga", 0.0, 0.0, 0.352], ["Ga", 0.1667, 0.3333, 0.352], ["Ga", 0.3333, 0.6667, 0.352], ["Ga", 0.3333, 0.1667, 0.352], ["Ga", 0.5, 0.5, 0.352], ["Ga", 0.6667, 0.8333, 0.352], ["Ga", 0.5, 0.0, 0.352], ["Ga", 0.6667, 0.3333, 0.352], ["Ga", 0.8333, 0.6667, 0.352], ["Ga", 0.8333, 0.1667, 0.352], ["N", 0.1667, 0.6667, 0.3392], ["N", 0.3333, 1.0, 0.3392], ["N", 0.1667, 0.1667, 0.3392], ["N", 0.3333, 0.5, 0.3392], ["N", 0.5, 0.8333, 0.3392], ["N", 0.5, 0.3333, 0.3392], ["N", 0.6667, 0.6667, 0.3392], ["N", 0.8333, 1.0, 0.3392], ["N", 0.6667, 0.1667, 0.3392], ["N", 0.8333, 0.5, 0.3392], ["N", 0.0, 0.8333, 0.3392], ["N", 1.0, 0.3333, 0.3392], ["H", 0.3333, 1.0, 0.3189], ["H", 0.1667, 0.1667, 0.3189], ["H", 0.3333, 0.5, 0.3189], ["H", 0.5, 0.8333, 0.3189], ["H", 0.6667, 0.6667, 0.3189], ["H", 0.6667, 0.1667, 0.3189], ["H", 0.8333, 0.5, 0.3189], ["H", 0.0, 0.8333, 0.3189], ["H", 1.0, 0.3333, 0.3189], ["Ga", 0.9999, 0.5063, 0.0019], ["Ga", 0.1669, 0.8327, 0.0009], ["Ga", 0.0006, 0.9992, 0.9993], ["Ga", 0.1689, 0.3386, 0.9986], ["Ga", 0.3289, 0.6726, 0.9965], ["Ga", 0.3308, 0.1607, 0.9992], ["Ga", 0.4983, 0.496, 0.0027], ["Ga", 0.6578, 0.8242, 0.0017], ["Ga", 0.5089, 0.001, 0.0002], ["Ga", 0.6736, 0.3396, 0.9966], ["Ga", 0.8305, 0.6677, 0.0008], ["Ga", 0.8341, 0.1714, 0.0013], ["N", 0.1673, 0.6694, 0.0143], ["N", 0.3386, 0.9987, 0.0123], ["N", 0.1662, 0.1689, 0.0116], ["N", 0.3331, 0.5051, 0.0117], ["N", 0.4965, 0.8316, 0.0131], ["N", 0.4986, 0.3258, 0.0118], ["N", 0.6654, 0.6642, 0.0152], ["N", 0.8315, 0.9978, 0.0109], ["N", 0.6683, 0.171, 0.0129], ["N", 0.833, 0.5044, 0.0135], ["N", 0.9993, 0.8348, 0.013], ["N", 0.0021, 0.3371, 0.0123], ["Ga", 0.1677, 0.6674, 0.0521], ["Ga", 0.3346, 0.9998, 0.0513], ["Ga", 0.167, 0.1675, 0.051], ["Ga", 0.3329, 0.5017, 0.0509], ["Ga", 0.4982, 0.8324, 0.0516], ["Ga", 0.5005, 0.3313, 0.051], ["Ga", 0.667, 0.6664, 0.0528], ["Ga", 0.8332, 0.9993, 0.0511], ["Ga", 0.6662, 0.1678, 0.0514], ["Ga", 0.8326, 0.5004, 0.0517], ["Ga", 0.9996, 0.833, 0.0517], ["Ga", 0.001, 0.3344, 0.0515], ["N", 0.0, 0.5, 0.0645], ["N", 0.1667, 0.8333, 0.0645], ["N", 0.0, 0.0, 0.0645], ["N", 0.1667, 0.3333, 0.0645], ["N", 0.3333, 0.6667, 0.0645], ["N", 0.3333, 0.1667, 0.0645], ["N", 0.5, 0.5, 0.0645], ["N", 0.6667, 0.8333, 0.0645], ["N", 0.5, 0.0, 0.0645], ["N", 0.6667, 0.3333, 0.0645], ["N", 0.8333, 0.6667, 0.0645], ["N", 0.8333, 0.1667, 0.0645], ["Ga", 0.0, 0.5, 0.1035], ["Ga", 0.1667, 0.8333, 0.1035], ["Ga", 0.0, 0.0, 0.1035], ["Ga", 0.1667, 0.3333, 0.1035], ["Ga", 0.3333, 0.6667, 0.1035], ["Ga", 0.3333, 0.1667, 0.1035], ["Ga", 0.5, 0.5, 0.1035], ["Ga", 0.6667, 0.8333, 0.1035], ["Ga", 0.5, 0.0, 0.1035], ["Ga", 0.6667, 0.3333, 0.1035], ["Ga", 0.8333, 0.6667, 0.1035], ["Ga", 0.8333, 0.1667, 0.1035], ["N", 0.1667, 0.6667, 0.1162], ["N", 0.3333, 1.0, 0.1162], ["N", 0.1667, 0.1667, 0.1162], ["N", 0.3333, 0.5, 0.1162], ["N", 0.5, 0.8333, 0.1162], ["N", 0.5, 0.3333, 0.1162], ["N", 0.6667, 0.6667, 0.1162], ["N", 0.8333, 1.0, 0.1162], ["N", 0.6667, 0.1667, 0.1162], ["N", 0.8333, 0.5, 0.1162], ["N", 0.0, 0.8333, 0.1162], ["N", 1.0, 0.3333, 0.1162], ["Ga", 0.1667, 0.6667, 0.1552], ["Ga", 0.3333, 1.0, 0.1552], ["Ga", 0.1667, 0.1667, 0.1552], ["Ga", 0.3333, 0.5, 0.1552], ["Ga", 0.5, 0.8333, 0.1552], ["Ga", 0.5, 0.3333, 0.1552], ["Ga", 0.6667, 0.6667, 0.1552], ["Ga", 0.8333, 1.0, 0.1552], ["Ga", 0.6667, 0.1667, 0.1552], ["Ga", 0.8333, 0.5, 0.1552], ["Ga", 0.0, 0.8333, 0.1552], ["Ga", 1.0, 0.3333, 0.1552], ["N", 0.0, 0.5, 0.168], ["N", 0.1667, 0.8333, 0.168], ["N", 0.0, 0.0, 0.168], ["N", 0.1667, 0.3333, 0.168], ["N", 0.3333, 0.6667, 0.168], ["N", 0.3333, 0.1667, 0.168], ["N", 0.5, 0.5, 0.168], ["N", 0.6667, 0.8333, 0.168], ["N", 0.5, 0.0, 0.168], ["N", 0.6667, 0.3333, 0.168], ["N", 0.8333, 0.6667, 0.168], ["N", 0.8333, 0.1667, 0.168], ["Ga", 0.0, 0.5, 0.2069], ["Ga", 0.1667, 0.8333, 0.2069], ["Ga", 0.0, 0.0, 0.2069], ["Ga", 0.1667, 0.3333, 0.2069], ["Ga", 0.3333, 0.6667, 0.2069], ["Ga", 0.3333, 0.1667, 0.2069], ["Ga", 0.5, 0.5, 0.2069], ["Ga", 0.6667, 0.8333, 0.2069], ["Ga", 0.5, 0.0, 0.2069], ["Ga", 0.6667, 0.3333, 0.2069], ["Ga", 0.8333, 0.6667, 0.2069], ["Ga", 0.8333, 0.1667, 0.2069], ["N", 0.1667, 0.6667, 0.2197], ["N", 0.3333, 1.0, 0.2197], ["N", 0.1667, 0.1667, 0.2197], ["N", 0.3333, 0.5, 0.2197], ["N", 0.5, 0.8333, 0.2197], ["N", 0.5, 0.3333, 0.2197], ["N", 0.6667, 0.6667, 0.2197], ["N", 0.8333, 1.0, 0.2197], ["N", 0.6667, 0.1667, 0.2197], ["N", 0.8333, 0.5, 0.2197], ["N", 0.0, 0.8333, 0.2197], ["N", 1.0, 0.3333, 0.2197], ["H", 0.3333, 1.0, 0.24], ["H", 0.1667, 0.1667, 0.24], ["H", 0.3333, 0.5, 0.24], ["H", 0.5, 0.8333, 0.24], ["H", 0.6667, 0.6667, 0.24], ["H", 0.6667, 0.1667, 0.24], ["H", 0.8333, 0.5, 0.24], ["H", 0.0, 0.8333, 0.24], ["H", 1.0, 0.3333, 0.24], ["O", 0.6353, 0.4868, 0.7783], ["P", 0.2637, 0.7336, 0.6591], ["P", 0.484, 0.9773, 0.6279], ["O", 0.9734, 0.1988, 0.6346], ["P", 0.1382, 0.6469, 0.6061], ["P", 0.7135, 0.0715, 0.948], ["O", 0.308, 0.0186, 0.7663], ["N", 0.244, 0.5559, 0.7601], ["O", 0.4128, 0.2856, 0.705], ["Dy", 0.459, 0.7194, 0.925], ["P", 0.669, 0.48, 0.8786], ["O", 0.3379, 0.6384, 0.6617], ["O", 0.5332, 0.4954, 0.967], ["O", 0.606, 0.9742, 0.6403], ["N", 0.4224, 0.7369, 0.7966], ["N", 0.9507, 0.7387, 0.7875], ["O", 0.7102, 0.2771, 0.7735], ["O", 0.7897, 0.5268, 0.6207], ["O", 0.2887, 0.0992, 0.9636], ["P", 0.1539, 0.6865, 0.9512], ["P", 0.1584, 0.9734, 0.9513], ["O", 0.5136, 0.9517, 0.8419], ["P", 0.0355, 0.4852, 0.6902], ["P", 0.7455, 0.7895, 0.6109], ["O", 0.2821, 0.5034, 0.9209], ["O", 0.2978, 0.1455, 0.593], ["N", 0.6743, 0.6691, 0.6325], ["O", 0.3893, 0.0856, 0.8581], ["O", 0.614, 0.2021, 0.8311], ["O", 0.3433, 0.6384, 0.7128], ["P", 0.8348, 0.415, 0.6131], ["O", 0.9062, 0.7024, 0.7116], ["O", 0.7171, 0.4751, 0.7301], ["O", 0.9643, 0.9021, 0.7472], ["P", 0.5432, 0.0787, 0.9069], ["O", 0.0952, 0.4539, 0.7172], ["P", 0.3082, 0.7013, 0.7768], ["O", 0.1752, 0.3559, 0.9623], ["O", 0.7321, 0.3659, 0.963], ["O", 0.6183, 0.6448, 0.9267], ["P", 0.8859, 0.5535, 0.7243], ["O", 0.6335, 0.7962, 0.5932], ["O", 0.2709, 0.3903, 0.7255], ["O", 0.1392, 0.641, 0.6831], ["Dy", 0.8743, 0.4239, 0.9314], ["O", 0.686, 0.0427, 0.7825], ["O", 0.8326, 0.8769, 0.7037], ["P", 0.8626, 0.8031, 0.7249], ["O", 0.0226, 0.5565, 0.9662], ["O", 0.5567, 0.7828, 0.6881], ["N", 0.3335, 0.863, 0.6785], ["O", 0.5086, 0.4934, 0.7373], ["O", 0.0283, 0.9881, 0.9617], ["O", 0.1907, 0.8584, 0.7238], ["O", 0.6866, 0.1587, 0.9251], ["P", 0.6414, 0.6393, 0.9557], ["P", 0.7478, 0.17, 0.7657], ["O", 0.7162, 0.6414, 0.8816], ["O", 0.103, 0.6489, 0.923], ["P", 0.6827, 0.7579, 0.8718], ["O", 0.2248, 0.2041, 0.6354], ["O", 0.6131, 0.1269, 0.8786], ["O", 0.8727, 0.0416, 0.8356], ["Dy", 0.7377, 0.9381, 0.6684], ["N", 0.9886, 0.5089, 0.5975], ["P", 0.3202, 0.9355, 0.7453], ["O", 0.8212, 0.1156, 0.5943], ["N", 0.7497, 0.7048, 0.7488], ["O", 0.5108, 0.3889, 0.8818], ["Dy", 0.3162, 0.1867, 0.8886], ["O", 0.5854, 0.4892, 0.5929], ["O", 0.1448, 0.78, 0.5951], ["O", 0.2425, 0.031, 0.6857], ["O", 0.4804, 0.9259, 0.9118], ["P", 0.875, 0.8078, 0.7742], ["O", 0.4188, 0.0195, 0.7198], ["P", 0.2061, 0.1987, 0.6057], ["N", 0.2992, 0.7029, 0.9607], ["P", 0.9117, 0.0831, 0.6127], ["Dy", 0.9788, 0.0523, 0.9166], ["O", 0.8481, 0.7749, 0.5914], ["P", 0.0033, 0.6307, 0.7802], ["P", 0.6385, 0.5189, 0.6223], ["O", 0.1474, 0.9831, 0.9213], ["O", 0.7558, 0.9786, 0.9337], ["P", 0.5226, 0.0864, 0.8504], ["N", 0.0787, 0.108, 0.8735], ["O", 0.7315, 0.3218, 0.5917], ["O", 0.199, 0.2463, 0.9206], ["O", 0.4545, 0.1411, 0.9135], ["N", 0.0423, 0.091, 0.5959], ["N", 0.8314, 0.9349, 0.6273], ["N", 0.8286, 0.9018, 0.8807], ["P", 0.6521, 0.5348, 0.7505], ["O", 0.556, 0.7454, 0.8855], ["O", 0.1337, 0.6459, 0.6375], ["P", 0.2372, 0.5135, 0.7315], ["O", 0.9371, 0.5092, 0.7994], ["O", 0.7912, 0.6805, 0.9646], ["O", 0.2414, 0.3418, 0.5935], ["O", 0.8123, 0.8742, 0.7898], ["O", 0.8156, 0.1553, 0.6736], ["O", 0.753, 0.4535, 0.8995], ["P", 0.172, 0.3628, 0.9314], ["P", 0.9338, 0.0199, 0.8603], ["N", 0.8936, 0.4724, 0.6995], ["N", 0.4463, 0.5118, 0.6865], ["O", 0.6009, 0.7487, 0.9674], ["O", 0.8374, 0.1892, 0.7428], ["N", 0.0433, 0.389, 0.6684], ["O", 0.5476, 0.4006, 0.6403], ["N", 0.1457, 0.8287, 0.9625], ["O", 0.019, 0.3146, 0.9229], ["O", 0.1678, 0.7095, 0.7849], ["O", 0.2546, 0.6253, 0.5944], ["O", 0.4542, 0.0867, 0.6395], ["O", 0.5815, 0.9972, 0.9649], ["Dy", 0.7168, 0.3995, 0.8113], ["O", 0.3608, 0.8237, 0.7521], ["P", 0.4124, 0.4156, 0.7118], ["P", 0.9079, 0.2719, 0.6547], ["P", 0.2903, 0.9404, 0.6987], ["O", 0.7149, 0.4725, 0.8502], ["O", 0.6659, 0.7474, 0.8419], ["O", 0.4922, 0.99, 0.5973], ["P", 0.4282, 0.6441, 0.6867], ["Dy", 0.6251, 0.8803, 0.815], ["O", 0.3536, 0.8242, 0.6323], ["Dy", 0.3895, 0.2147, 0.6606], ["N", 0.8264, 0.3268, 0.6375], ["N", 0.9725, 0.5813, 0.7496], ["O", 0.8378, 0.1825, 0.964]]}, "definitions": "The barrier for holes is the channel's valence edge less the insulator's, and that for electrons is the insulator's conduction edge less the channel's. By our own rule, the glass's valence edge passes over one filled level for every 20 anions, which in oxides usually puts it 0.2 to 0.7 eV under the highest, and with nitrogen can put it further. Its conduction edge passes over up to as many empty levels that are spread over fewer than ten atoms.", "run_times": ["r²SCAN and HSE06 on the channel's crystal in our DFT code (4 atoms): 11 s on 16 vCPUs (Intel Xeon).", "melt, quench and vibrations of the glass with PET-MAD, 6 runs (108 atoms): 1,789 to 2,422 s each on 4 vCPUs (AMD EPYC).", "r²SCAN relaxation of the glass in our DFT code, 5 runs (108 atoms): 237 to 2,821 s each on 16 vCPUs (AMD EPYC, Intel Xeon).", "levels of the glass in our DFT code, once with HSE06 and twice with dielectric-dependent PBE0, 5 runs (108 atoms): 216 to 279 s each on 16 vCPUs (AMD EPYC).", "r²SCAN relaxation of the glass in our DFT code, with no result: 539 s on 16 vCPUs (AMD EPYC).", "melt and quench of the insulator on the channel with PET-MAD, 10 runs (300 atoms): 807 to 5,906 s each on 16 vCPUs (AMD EPYC, Intel Xeon).", "r²SCAN relaxation of the stack in our DFT code, 10 runs (390 atoms): 455 to 2,543 s each on 16 vCPUs (AMD EPYC, Intel Xeon)."]}